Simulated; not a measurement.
{"formula": "Ni5Cu2Al", "space_group": "Pbam", "property": "orbital make-up of the electronic states", "method": {"name": "r²SCAN, with Löwdin's projections of the states", "program": "our DFT code", "known_error": "In our tests on 61 crystals, our DFT code and VASP agreed within 0.05 eV on a centre and 1 point on a share nine times in ten, but another choice of orbitals often changes a share by 10 to 60% of itself, and typically moves a centre by 0.1 eV, or by 0.3 for an early metal's d and 0.7 for a metal's p."}, "notes": ["Our DFT code projects the states on free atoms' orbitals, made orthogonal by Löwdin's method, and our own script averages over energy, so counts and shares are approximate.", "A shell's centre is the mean energy of the middle 80% of its filled states, over all its element's atoms, and its marks are the means around their 10% and 90% points. Its count includes its share of the bonds, so a formally empty shell has one too.", "Energies are from the Fermi level, and states are counted down to −12 eV, or −17 for Al 3p. A shell may have gaps between its marks, so its centre is a mean and needn't be a level. Weight in a distant band can pull a mark far out, and the centre too.", "Densities of states are of both spins, and are converged to about 5%, except beside narrow peaks and in dips. Those at the Fermi level are averaged over about 0.1 eV, so beside a steep edge they take in its tail.", "The rest of the states lies in shells that aren't named, such as most elements' outer s, or in no orbital, as between the atoms. Most metals' empty p shells aren't projected on, so their neighbours' counts and shares take in part of that weight."], "caution": "The crystal's structure or ground state is in some doubt; see the notes after the results.", "values": {"filled_shells": {"Ni 3d": {"electrons_per_atom": 8.9, "centre_eV": -1.78, "lower_mark_eV": -3.9, "upper_mark_eV": -0.5}, "Cu 3d": {"electrons_per_atom": 9.7, "centre_eV": -3.26, "lower_mark_eV": -4.5, "upper_mark_eV": -1.4}, "Al 3p": {"electrons_per_atom": 2.6, "centre_eV": -4.34, "lower_mark_eV": -7.2, "upper_mark_eV": -1.5}}, "states_at_the_fermi_level_per_eV_per_atom": 0.67, "mean_states_per_eV_per_atom_in_ranges_from_the_fermi_level": {"−1.5 to 0 eV": 1.91, "−0.3 to 0 eV": 0.9, "0 to 0.3 eV": 0.66, "0 to 1.5 eV": 0.43}, "shares_at_the_fermi_level_percent": {"Ni 3d": 77, "Cu 3d": 7, "Al 3p": 5, "the rest": 11}, "states_at_the_fermi_level_per_eV_per_atom_of_its_element": {"Ni 3d": 0.82, "Cu 3d": 0.19, "Al 3p": 0.26}}, "structure": {"cell": {"a": 4.946, "b": 9.89, "c": 3.576}, "sites": [["Ni", "2a", 0, 0, 0], ["Ni", "4g", 0.0149, 0.2499, 0], ["Ni", "4h", 0.2383, 0.6242, 0.5], ["Cu", "4h", 0.2346, 0.8721, 0.5], ["Al", "2c", 0, 0.5, 0]], "relaxed_in": "r²SCAN", "starting_structure": "a calculated one from the Alexandria database"}, "ground_state": {"method": "r²SCAN", "program": "our DFT code", "energy_above_hull_meV_per_atom": 75, "magnetic_order": "ferromagnetic"}, "notes_on_the_results": {"notes": ["Within 1.5 eV of the Fermi level the density of states, per eV and atom and averaged over about 0.1 eV, is highest (2.62) at −0.65 eV. It stays above half of that from −2.98 to −0.28 eV, which reaches beyond those 1.5 eV. Within 1.5 eV of the Fermi level it is lowest (0.30) at the upper end of that range.", "The remaining notes are on the crystal's structure and ground state.", "Another structure of this formula, one from Alexandria in space group I4/mmm, lies 42 meV per atom below the crystal.", "DFT often gives a metal weak moments that the real one lacks, so this one's may not be real."]}, "run_times": {"this_property": ["Our DFT code, r²SCAN single point with density of states (16 atoms, 280 k-points, 1,638-point k-mesh for the density of states, spin-polarised): 5.2 min on 16 vCPUs (Intel Xeon)."]}}